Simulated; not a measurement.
{"formula": "CuSbOTe", "space_group": "Pbcm", "property": "plasma frequency and Fermi velocity", "method": {"name": "r²SCAN", "program": "The DFT code and BoltzTraP2 26.3.1", "known_error": "In our tests on 28 metals, its plasma frequencies missed the measured ones by 13% in the median and were mostly too high, most of all in the magnets Fe and FeSn, at 1.7 and 2.6 times the measured."}, "notes": ["BoltzTraP2 interpolated the bands from 164 irreducible k-points. The sums over the Fermi surface are at 300 K, without spin–orbit coupling. The plasma frequency is Drude's, unscreened. All electrons are taken to have one mean free path λ, which isn't calculated. Correlations that make electrons heavier are left out.", "The remaining notes are on the crystal's structure and ground state.", "r²SCAN puts Cu's and Ag's filled d levels too high, so such a compound's gap is typically 0.6 to 1.1 eV too narrow, and can close."], "caution": "Some of these results are doubtful; see the notes after them.", "values": {"plasma_frequency_eV": 0.33, "rms_fermi_velocity_1e5_m_per_s": 1.68, "resistivity_times_mean_free_path_1e-16_ohm_m2": 827, "lowest_plasma_frequency_eV": 0.29, "highest_plasma_frequency_eV": 0.38, "resistivity_times_mean_free_path_along_best_axis_1e-16_ohm_m2": 731, "resistivity_times_mean_free_path_along_worst_axis_1e-16_ohm_m2": null}, "structure": {"cell": {"a": 9.991, "b": 5.767, "c": 11.07}, "sites": [["Cu", "8e", 0.0081, 0.022, 0.1174], ["Sb", "4c", 0.4035, 0.25, 0], ["Sb", "4d", 0.3434, 0.8298, 0.25], ["O", "8e", 0.4751, 0.547, 0.6128], ["Te", "4c", 0.8271, 0.25, 0], ["Te", "4d", 0.178, 0.2466, 0.25]], "relaxed_in": "r²SCAN", "starting_structure": "a calculated one from the Open Quantum Materials Database"}, "ground_state": {"method": "r²SCAN", "program": "dft", "energy_above_hull_meV_per_atom": 112, "magnetic_order": "none"}, "notes_on_the_results": {"notes": ["The plasma frequency is 0.38 eV along b, 0.32 along c and 0.29 along a, with a root mean square of 0.33. On their own k-mesh, these sums have 0.030 states per eV and atom at the Fermi level.", "The resistivity times λ is 731 × 10⁻¹⁶ Ω m² along b, 791 along c and 1000 along a, with a harmonic mean of 827. A product of over 999 isn't given as a value, since it is only rough, and the k-mesh's noise can make it far too low.", "In this method it has few carriers, whose number rests on a slight overlap of the bands, so these figures are only rough."]}, "run_times": {"this_property": ["r²SCAN single point with band energies, 5 runs (32 atoms, 72 k-points): from 49 s (bands at 35 k-points) to 3.6 min (bands at 320 k-points) on 16 vCPUs (Intel Xeon), summing to 11 min.", "BoltzTraP2, band interpolation and Boltzmann transport, 3 runs (32 atoms, 7 bands): from 3 s (35 irreducible k-points) to 3 s (164 irreducible k-points) on 4 vCPUs (AMD EPYC), summing to 9 s.", "Together these used 2.9 vCPU-hours."]}}